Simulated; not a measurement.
{"material": "amorphous SiO₂/largely crystalline HfO₂ with an oxide layer of 75% Y and 25% Ta", "family": "dipole layers between amorphous silica and largely crystalline hafnia", "design": {"dopant": "Y", "codopant": "Ta", "share": 25}, "added_cations_1e14_per_cm2": {"Ta": 1.81, "Y": 5.44}, "method": "Learned potentials made this structure. NEP89 quenched the two films, and PET-MAD relaxed them, and then, with every mass set to 25 u, melted the middle of the stack at 5000 K, held it at 3200 K for 4.5 ps, cooled it to 1400 K in 9 ps and then to 100 K, and relaxed it. r²SCAN at 500 eV (PAW, Γ point, dipole correction) then relaxed it for up to 12 steps, towards 0.12 eV/Å. Atoms tagged 0 stayed where the potentials put them, and those tagged 2 moved as one body. The undoped stacks' and crystalline oxides' values were calculated beforehand in the DFT code, with the same PAW files. A threshold shift is the vacuum step of a blank, which is the same stack with a layer of HfO₂, less this stack's.", "check_against_measurements": "This method missed its check: for six elements, differences between mean shifts were 0.32 V off, where 0.25 was allowed and predicting no change gives 0.44. That supports a large change's direction, and not its size. The other quantities are unchecked. Measured with Y alone, in other stacks: −0.14 V for 0.1 nm of its oxide, and −0.22 V for 0.7 nm (Zheng et al., IEEE Transactions on Electron Devices, 2022).", "limits": "There is no silicon channel, gate metal or fixed charge, and the layer was put at the interface by hand. The potentials have no explicit long-range electrostatics. PET-MAD's energies favour large dipoles more than r²SCAN's do, so it probably exaggerates differences between layers. The slab's free faces can set its gap. The melt's height is fixed by an assumed volume for each oxide, which the added thickness mostly repeats.", "note": "This is one small glass. Its step scatters from glass to glass by 0.6 to 1.2 V, depending on the layer, so only the mean of many is a prediction. A state's shares are as the DFT code divides it among the atoms, and another division would give other shares.", "zero_of_the_shifts": "The blank only adds HfO₂ to HfO₂, which should shift nothing, yet its vacuum step lies 0.26 ± 0.05 V from that of the stack with no layer, for an unknown cause. So the zero of these shifts is unsure by about that much, and those from the blank were mostly more negative than the measured ones. This layer's mean shift is negative from the blank and positive from the stack with no layer, so the calculation doesn't show which way it moves a threshold.", "threshold_shift_of_all_cells_V": {"mean": -0.205, "standard_error": 0.072, "cells": 128, "mean_from_the_stack_with_no_layer": 0.06}, "r2SCAN": {"vacuum_step_hafnia_less_silica_eV": -0.494, "slab_gap_eV": 3.929, "highest_filled_state_shares": {"Si": 0.0, "O": 0.95, "Hf": 0.05, "Y": 0.0, "Ta": 0.0}, "lowest_empty_state_shares": {"Si": 0.01, "O": 0.34, "Hf": 0.07, "Y": 0.02, "Ta": 0.55}, "threshold_shift_V": -1.107, "largest_force_left_eV_per_angstrom": 0.095, "dopants": {"Ta": {"effective_coordination_number": 5.36, "oxygen_bond_angstrom": 1.961, "share_of_its_oxygens_on_Si": 0.27, "share_of_its_oxygens_on_Hf": 0.45}, "Y": {"effective_coordination_number": 5.31, "oxygen_bond_angstrom": 2.275, "share_of_its_oxygens_on_Si": 0.44, "share_of_its_oxygens_on_Hf": 0.59}}, "Si_O_Si_bridges": 42, "oxygens_on_one_Si": 12, "O_O_bonds": 0}, "structure_from_the_learned_potentials": {"cell_angstrom": [10.5, 10.5, 29.0], "elements": "Si Si Si Si O Si O O O O O O O O Si O Si O O O O Si Si O Si O Si Si O Si O Si O O Si O O Si Si O Si O O O Si O Si O O O O O O O O Si O O O Si O O O O O O Si O O O Si O O O O Hf Hf Hf O O Hf O Hf O Hf O O Hf O O Hf Hf O O Hf Hf O O Hf Hf O O O O Hf O O Hf O Hf O O Hf O O O O O O O Hf O O O O Hf Hf O O O O O Hf Hf O O O O O O O O Hf Hf O O Y O O Ta O O Y O O Y O Y O O O Y O O Y Ta", "tags": "1011010101001010100110011001000000101001000111001101111100101101010111101222222221111221111221211111112211122121212122121112112122111222121222221111111111111111111111", "positions_angstrom": [[5.895, 5.511, 11.461], [0.029, 0.477, 6.116], [1.839, 10.426, 13.443], [0.634, 0.345, 10.899], [0.359, 4.674, 5.476], [7.401, 3.049, 10.855], [9.82, 3.483, 7.498], [9.699, 0.432, 11.605], [0.684, 6.24, 7.686], [9.88, 6.355, 13.044], [0.181, 1.954, 5.464], [3.672, 9.9, 7.768], [0.303, 6.23, 10.375], [10.15, 7.222, 5.487], [4.775, 2.453, 9.19], [7.643, 7.976, 5.565], [0.116, 5.468, 8.983], [6.54, 6.491, 7.363], [8.519, 3.264, 5.196], [6.355, 6.701, 12.454], [4.734, 8.818, 12.729], [5.299, 6.483, 8.375], [2.772, 0.63, 7.166], [3.076, 8.67, 17.065], [8.736, 9.662, 11.326], [7.267, 3.893, 7.418], [9.726, 9.904, 8.636], [0.816, 2.899, 13.973], [4.418, 3.445, 7.867], [9.18, 8.419, 5.992], [9.658, 9.838, 5.316], [4.358, 3.107, 6.296], [4.987, 6.878, 5.284], [2.139, 1.494, 8.394], [1.894, 2.664, 9.535], [1.559, 10.446, 6.324], [7.595, 9.719, 12.464], [0.732, 6.16, 6.056], [6.57, 6.749, 5.775], [5.557, 5.8, 9.843], [3.713, 6.039, 5.947], [9.44, 8.628, 7.611], [3.912, 6.239, 7.551], [5.225, 0.898, 8.883], [4.655, 9.764, 9.03], [4.032, 9.935, 10.53], [8.556, 4.02, 8.373], [9.779, 0.637, 7.56], [5.236, 8.225, 8.85], [1.556, 7.261, 12.462], [2.232, 6.563, 5.554], [3.439, 2.789, 10.106], [5.973, 3.007, 10.107], [9.632, 8.303, 11.434], [8.526, 3.112, 9.698], [0.101, 7.046, 11.739], [7.074, 5.351, 5.125], [8.817, 5.601, 8.696], [7.273, 4.547, 11.579], [9.993, 3.36, 5.887], [1.097, 4.082, 9.231], [1.454, 9.952, 11.943], [3.708, 4.437, 5.599], [0.579, 9.969, 9.517], [3.584, 1.677, 6.208], [1.89, 9.165, 14.419], [7.146, 3.866, 5.793], [0.926, 3.202, 15.615], [5.484, 0.985, 12.237], [8.461, 9.845, 9.7], [4.451, 10.236, 12.079], [5.812, 2.971, 5.563], [2.845, 0.491, 17.991], [0.647, 6.661, 23.823], [7.65, 6.661, 23.816], [4.15, 0.042, 22.345], [5.899, 2.707, 23.445], [7.649, 0.044, 22.347], [5.899, 4.177, 22.053], [9.401, 6.706, 21.86], [9.398, 2.706, 23.452], [4.413, 2.84, 19.56], [0.76, 7.343, 14.465], [0.59, 0.29, 16.624], [8.816, 7.014, 16.821], [5.9, 6.705, 21.86], [9.4, 4.178, 22.061], [2.018, 1.731, 16.505], [0.59, 5.217, 20.136], [5.599, 8.517, 19.362], [7.186, 9.365, 18.577], [7.65, 5.292, 22.342], [7.645, 3.854, 23.873], [10.17, 2.895, 18.86], [0.65, 5.294, 22.348], [9.354, 1.252, 19.593], [2.313, 5.934, 17.796], [10.264, 8.492, 17.41], [2.29, 6.297, 19.773], [2.793, 1.699, 19.678], [9.701, 8.67, 14.855], [4.214, 0.409, 20.281], [2.396, 1.458, 21.863], [2.398, 9.43, 22.061], [3.742, 6.876, 16.579], [0.755, 0.36, 19.84], [1.841, 8.152, 19.589], [0.647, 0.044, 22.348], [5.901, 1.454, 21.862], [5.941, 6.593, 19.515], [2.395, 6.708, 21.864], [3.687, 1.577, 15.484], [4.149, 5.293, 22.344], [2.17, 3.429, 13.305], [4.151, 6.659, 23.818], [2.141, 2.938, 18.05], [9.398, 9.429, 22.056], [4.15, 3.852, 23.871], [4.914, 7.558, 15.071], [5.9, 9.426, 22.056], [5.917, 1.634, 19.76], [7.774, 2.681, 19.751], [7.462, 5.349, 20.253], [0.649, 1.412, 23.823], [10.458, 6.132, 15.84], [9.106, 4.41, 19.687], [2.399, 2.706, 23.448], [5.204, 6.217, 17.715], [7.648, 9.103, 23.873], [0.646, 9.104, 23.874], [8.819, 0.263, 17.936], [8.578, 0.788, 14.867], [1.435, 9.4, 18.19], [2.398, 7.957, 23.45], [4.15, 9.101, 23.872], [0.649, 3.854, 23.875], [7.687, 8.972, 16.483], [7.649, 1.411, 23.822], [9.179, 5.28, 17.926], [4.148, 1.41, 23.817], [2.399, 4.179, 22.059], [9.398, 1.457, 21.866], [5.9, 7.955, 23.445], [9.398, 7.955, 23.446], [6.049, 10.373, 14.661], [1.095, 1.872, 10.694], [6.763, 8.212, 14.101], [7.632, 0.066, 20.207], [7.788, 2.037, 11.993], [7.08, 1.101, 13.6], [7.76, 7.421, 18.556], [6.356, 2.725, 14.142], [4.624, 10.311, 16.4], [4.148, 5.724, 20.229], [3.307, 0.543, 13.005], [4.176, 2.696, 13.286], [9.884, 3.454, 13.559], [0.705, 4.57, 17.304], [4.612, 4.871, 12.246], [1.004, 1.204, 14.037], [5.937, 0.476, 18.024], [8.352, 4.915, 13.683], [2.532, 6.404, 14.936], [7.773, 6.415, 15.18], [3.778, 6.917, 13.188], [9.346, 10.078, 16.108]]}, "structure_after_r2SCAN": {"cell_angstrom": [10.5, 10.5, 29.0], "elements": "Si Si Si Si O Si O O O O O O O O Si O Si O O O O Si Si O Si O Si Si O Si O Si O O Si O O Si Si O Si O O O Si O Si O O O O O O O O Si O O O Si O O O O O O Si O O O Si O O O O Hf Hf Hf O O Hf O Hf O Hf O O Hf O O Hf Hf O O Hf Hf O O Hf Hf O O O O Hf O O Hf O Hf O O Hf O O O O O O O Hf O O O O Hf Hf O O O O O Hf Hf O O O O O O O O Hf Hf O O Y O O Ta O O Y O O Y O Y O O O Y O O Y Ta", "tags": "1011010101001010100110011001000000101001000111001101111100101101010111101222222221111221111221211111112211122121212122121112112122111222121222221111111111111111111111", "positions_angstrom": [[5.874, 5.515, 11.43], [0.029, 0.477, 6.116], [1.811, 10.454, 13.386], [0.615, 0.338, 10.876], [0.359, 4.674, 5.476], [7.388, 3.051, 10.814], [9.82, 3.483, 7.498], [9.687, 0.409, 11.589], [0.684, 6.24, 7.686], [9.835, 6.357, 12.962], [0.181, 1.954, 5.464], [3.672, 9.9, 7.768], [0.313, 6.229, 10.344], [10.15, 7.222, 5.487], [4.771, 2.439, 9.178], [7.643, 7.976, 5.565], [0.118, 5.454, 8.97], [6.54, 6.491, 7.363], [8.519, 3.264, 5.196], [6.336, 6.715, 12.39], [4.707, 8.83, 12.622], [5.299, 6.483, 8.375], [2.772, 0.63, 7.166], [2.923, 8.624, 16.947], [8.692, 9.672, 11.285], [7.267, 3.893, 7.418], [9.726, 9.904, 8.636], [0.75, 2.954, 13.788], [4.418, 3.445, 7.867], [9.18, 8.419, 5.992], [9.658, 9.838, 5.316], [4.358, 3.107, 6.296], [4.987, 6.878, 5.284], [2.139, 1.494, 8.394], [1.893, 2.661, 9.535], [1.559, 10.446, 6.324], [7.526, 9.738, 12.383], [0.732, 6.16, 6.056], [6.57, 6.749, 5.775], [5.544, 5.786, 9.818], [3.713, 6.039, 5.947], [9.44, 8.628, 7.611], [3.912, 6.239, 7.551], [5.24, 0.892, 8.866], [4.654, 9.765, 9.018], [3.955, 9.962, 10.47], [8.556, 4.02, 8.373], [9.779, 0.637, 7.56], [5.243, 8.229, 8.851], [1.494, 7.329, 12.405], [2.232, 6.563, 5.554], [3.441, 2.767, 10.109], [5.974, 3.027, 10.054], [9.565, 8.294, 11.335], [8.538, 3.114, 9.689], [0.053, 7.066, 11.681], [7.074, 5.351, 5.125], [8.817, 5.601, 8.696], [7.241, 4.54, 11.544], [9.993, 3.36, 5.887], [1.11, 4.077, 9.213], [1.442, 9.942, 11.9], [3.708, 4.437, 5.599], [0.58, 9.958, 9.498], [3.584, 1.677, 6.208], [1.863, 9.223, 14.395], [7.146, 3.866, 5.793], [0.814, 3.271, 15.421], [5.428, 1.018, 12.119], [8.438, 9.891, 9.66], [4.406, 10.259, 12.01], [5.812, 2.971, 5.563], [2.687, 0.501, 17.744], [0.437, 6.676, 23.566], [7.44, 6.675, 23.559], [3.94, 0.057, 22.088], [5.689, 2.721, 23.189], [7.439, 0.059, 22.09], [5.689, 4.192, 21.796], [9.192, 6.72, 21.603], [9.188, 2.721, 23.196], [4.215, 2.842, 19.321], [0.678, 7.382, 14.394], [0.44, 0.324, 16.434], [8.668, 6.994, 16.686], [5.691, 6.719, 21.603], [9.19, 4.192, 21.805], [1.876, 1.759, 16.282], [0.39, 5.204, 19.865], [5.339, 8.479, 18.91], [6.996, 9.37, 18.326], [7.44, 5.306, 22.086], [7.435, 3.869, 23.616], [9.971, 2.87, 18.626], [0.44, 5.308, 22.092], [9.166, 1.237, 19.365], [2.16, 5.93, 17.592], [10.16, 8.475, 17.118], [2.063, 6.325, 19.55], [2.596, 1.705, 19.447], [9.611, 8.737, 14.581], [4.018, 0.404, 20.02], [2.186, 1.472, 21.606], [2.188, 9.445, 21.805], [3.635, 6.85, 16.442], [0.577, 0.376, 19.618], [1.524, 8.157, 19.39], [0.437, 0.059, 22.092], [5.691, 1.469, 21.606], [5.742, 6.569, 19.26], [2.186, 6.723, 21.608], [3.584, 1.644, 15.324], [3.939, 5.307, 22.087], [2.111, 3.476, 13.132], [3.941, 6.674, 23.562], [1.953, 2.937, 17.85], [9.188, 9.443, 21.8], [3.94, 3.866, 23.614], [4.798, 7.652, 14.983], [5.69, 9.441, 21.799], [5.714, 1.638, 19.502], [7.578, 2.664, 19.505], [7.25, 5.338, 19.996], [0.439, 1.426, 23.567], [10.315, 6.134, 15.684], [8.881, 4.37, 19.46], [2.189, 2.721, 23.192], [5.106, 6.048, 17.477], [7.438, 9.117, 23.616], [0.436, 9.119, 23.617], [8.673, 0.206, 17.732], [8.493, 0.848, 14.733], [1.293, 9.409, 17.97], [2.188, 7.971, 23.193], [3.94, 9.116, 23.616], [0.44, 3.869, 23.619], [7.571, 8.945, 16.259], [7.44, 1.426, 23.565], [8.966, 5.232, 17.698], [3.938, 1.424, 23.561], [2.189, 4.193, 21.803], [9.189, 1.472, 21.609], [5.69, 7.969, 23.189], [9.188, 7.97, 23.189], [5.935, 10.426, 14.54], [1.07, 1.867, 10.673], [6.683, 8.26, 14.013], [7.411, 0.058, 19.959], [7.76, 1.993, 11.903], [6.996, 1.141, 13.51], [7.643, 7.461, 18.417], [6.302, 2.787, 14.015], [4.428, 10.279, 16.208], [3.941, 5.77, 19.974], [3.276, 0.554, 12.944], [4.114, 2.734, 13.193], [9.818, 3.462, 13.329], [0.539, 4.552, 17.164], [4.577, 4.898, 12.2], [0.971, 1.257, 13.919], [5.774, 0.499, 17.764], [8.297, 4.933, 13.62], [2.46, 6.404, 14.799], [7.646, 6.432, 15.05], [3.715, 6.95, 13.087], [9.241, 10.062, 15.91]]}, "run_times": ["melt and quench of 2 cells with the learned potential PET-MAD, 64 runs (166 atoms): 3,038 to 5,411 s each on 4 vCPUs (AMD EPYC).", "r²SCAN relaxation, 128 runs (166 atoms): 117 to 782 s each on 16 vCPUs (AMD EPYC, Intel Xeon).", "HSE06 single point, 4 runs (166 atoms): 373 to 841 s each on 16 vCPUs (AMD EPYC, Intel Xeon)."]}